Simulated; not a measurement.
{"formula": "BiMg2VO6", "space_group": "Pnma", "property": "relaxed structure and ground state", "method": {"name": "LDA", "program": "dft", "in_general": "The crystal is relaxed with density functional theory in a plane-wave PAW code, using LDA, the local density approximation, with spin. DFT starts from a learned potential's guess (PET-MAD or PET-OMat) where that lies near the starting structure, and from the starting structure too where the guess goes far. A few collinear magnetic orders are tried wherever a moment survives, and the relaxation keeps the starting symmetry unless such an order lowers it. All this is at 0 K, for perfectly ordered crystals, without zero-point energy, spin–orbit coupling, a Hubbard U or long-range dispersion forces.", "caveats": ["Spin–orbit coupling, which is left out, may narrow this gap. In our tests on 266 insulators with bismuth, pooled over methods from PBE and r²SCAN to hybrids and G₀W₀, it took 0.45 eV off the gap in the median, and up to 1.7.", "Its PAW files were made for PBE, and in tests two programs' LDA formation energies typically differed by 0.01 eV per atom, and by 0.02 in oxides."]}, "values": {"volume_Å3_per_atom": 12.63, "density_g_per_cm3": 5.32, "formation_energy_eV_per_atom": -2.559, "band_gap_eV": 3.21, "least_direct_gap_eV": 3.23, "magnetic_order": "none"}, "structure": {"cell": {"a": 11.97, "b": 5.392, "c": 7.829}, "sites": [["Bi", "4c", 0.0951, 0.25, 0.016], ["Mg", "4c", 0.4055, 0.25, 0.1861], ["Mg", "4c", 0.4181, 0.25, 0.7993], ["V", "4c", 0.198, 0.25, 0.4736], ["O", "4c", 0.2522, 0.25, 0.2756], ["O", "4c", 0.2993, 0.25, 0.622], ["O", "8d", 0.009, 0.5037, 0.8288], ["O", "8d", 0.1164, 0.5097, 0.4915]], "relaxed_in": "LDA", "starting_structure": "a calculated one from the Materials Project", "before_relaxation": {"space_group": "Pnma", "cell": {"a": 12.492, "b": 5.525, "c": 8.015}, "sites": [["Bi", "4c", 0.0907, 0.25, 0.0127], ["Mg", "4c", 0.4052, 0.25, 0.1878], ["Mg", "4c", 0.4153, 0.25, 0.8012], ["V", "4c", 0.1984, 0.25, 0.4813], ["O", "4c", 0.2592, 0.25, 0.2892], ["O", "4c", 0.2935, 0.25, 0.6366], ["O", "8d", 0.0074, 0.5021, 0.8287], ["O", "8d", 0.1173, 0.5103, 0.4934]]}}, "notes_on_the_results": {"notes": ["Relaxed BiMg₂VO₆: space group Pnma, 40 atoms in the primitive cell, 12.63 Å³ per atom, 5.32 g/cm³", "Neighbours: Bi has 5 O (2 at 2.19, 2 at 2.25 and 1 at 2.77 Å) [2 more O at 3.09 Å]. Mg1 and Mg2 have 5 O at 1.96 to 2.03 Å [MgO₅ square pyramid]. V has 4 O (2 at 1.68 and 2 at 1.71 Å) [VO₄ tetrahedron]. O1 has 1 V at 1.68 Å, 1 Mg at 1.96 Å and 1 Bi at 2.77 Å. O2 has 1 V at 1.68 Å and 1 Mg at 1.99 Å. O3 has 2 Mg at 2.01 and 2.02 Å and 2 Bi at 2.19 and 2.25 Å. O4 has 1 V at 1.71 Å and 2 Mg at 2.02 and 2.03 Å. The shortest Mg–Mg distance is 3.03 Å, Bi–Mg 3.25 Å, Mg–V 3.33 Å, Bi–Bi 3.54 Å and Bi–V 3.68 Å.", "Formation energy: −2.559 eV per atom, from rhombohedral Bi (space group R-3m), hcp Mg (space group P6_3/mmc), bcc V (space group Im-3m) and O₂ molecules.", "Magnetism: no moments survive from a start with parallel spins.", "Band gap (LDA): 3.21 eV, indirect, from a point near k = (0, 0.2, 0.5) to a point near k = (0, 0, 0.42). At their nearest, the two edges' k-points lie 0.24 Å⁻¹ apart. The least direct gap is 3.23 eV, at a point near k = (0, 0, 0.49). Spin–orbit coupling, which is left out, may narrow this gap. In our tests on 266 insulators with bismuth, pooled over methods from PBE and r²SCAN to hybrids and G₀W₀, it took 0.45 eV off the gap in the median, and up to 1.7. Here k is in the reciprocal axes of the conventional cell."]}, "run_times": {"this_calculation": ["The learned potential PET-OMat, first guess at the structure, which DFT may not use (40 atoms): 9 s on 4 vCPUs (AMD EPYC).", "LDA single point (40 atoms, 24 k-points, spin-polarised): 46 s on 4 vCPUs (Intel Xeon).", "LDA single point (40 atoms, 80 k-points): 11 s on 16 vCPUs (AMD EPYC).", "LDA relaxation (40 atoms, 24 k-points, 6 steps): 11 s on 16 vCPUs (AMD EPYC).", "LDA single point with band energies (40 atoms, 24 k-points, bands at 57 k-points): 13 s on 16 vCPUs (AMD EPYC).", "LDA single point with band energies, 2 runs (40 atoms, 24 k-points): 17 s (bands at 7 k-points) and 19 s (bands at 11 k-points) on 4 vCPUs (AMD EPYC).", "Together these used 15 vCPU-minutes."]}}